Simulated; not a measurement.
{"formula": "Sr2VCl6", "space_group": "P2_1/c", "property": "effective masses", "method": {"name": "r²SCAN+U+rVV10 without spin–orbit coupling or phonons, as the bare bands' conductivity masses, averaged over each edge's carriers at 300 K", "program": "The DFT code and BoltzTraP2 26.3.1"}, "notes": ["A carrier's mass is the harmonic mean over directions.", "The distance to the next band is the least at one k-point, among the states within 0.1 eV of the edge.", "A density-of-states mass is that of one band with both spins which would hold as many carriers.", "The moments are held in their order, which a real crystal may have lost at 300 K. Another order, even of nearly the same energy, can halve or double a heavy mass.", "These masses can depend strongly on the U, and with the same U two codes differed by a quarter in one of our tests. Real carriers in such a crystal may hop as small polarons, which are left out.", "Coordinates of k are in the reciprocal axes of the conventional cell.", "The remaining notes are on the crystal's structure and ground state.", "In our tests on five chlorides and bromides, the gap in r²SCAN with a U was up to 1.5 eV too narrow.", "r²SCAN+U+rVV10 can choose the wrong magnetic order, or give one to a crystal that really has none."], "caution": "Some of these results are doubtful; see the notes after them.", "structure": {"cell": {"a": 6.415, "b": 7.493, "c": 11.127, "beta": 123.93}, "sites": [["Sr", "4e", 0.2844, 0.1082, 0.7454], ["V", "2a", 0, 0, 0], ["Cl", "4e", 0.144, 0.0273, 0.2558], ["Cl", "4e", 0.212, 0.7015, 0.0547], ["Cl", "4e", 0.378, 0.1675, 0.0543]], "relaxed_in": "r²SCAN+U+rVV10 (U = 1 eV on V)", "starting_structure": "a calculated one from the Alexandria database"}, "values": {"electron_mass_mₑ": 11, "electron_masses_by_direction_mₑ": {"along b": 4.7, "at 13° from [10−1]": 25, "at 22° from [101]": 49}, "electron_density_of_states_mass_mₑ": 8.8, "effective_density_of_conduction_states_at_300_K_per_cm3": 6.6e+20, "conduction_bottom_at": "zone-boundary point k = (0.5, 0.5, −0.5)", "distance_to_the_next_conduction_band_of_its_spin_eV": 0.0, "distance_to_the_conduction_bottom_of_the_other_spin_eV": 0.3, "hole_mass_mₑ": 10, "hole_masses_by_direction_mₑ": {"at 10° from c": 6.7, "along b": 9.0, "at 10° from the normal to the bc plane": 28}, "hole_density_of_states_mass_mₑ": 5.2, "effective_density_of_valence_states_at_300_K_per_cm3": 3e+20, "valence_top_at": "Γ", "distance_to_the_next_valence_band_of_its_spin_eV": 0.0, "distance_to_the_valence_top_of_the_other_spin_eV": 2.28}, "ground_state": {"method": "r²SCAN+U+rVV10", "program": "dft", "energy_above_hull_meV_per_atom": 0, "magnetic_order": "ferromagnetic", "kind_of_order_is_decided_in_this_method": false}, "notes_on_the_results": {"notes": ["Two bands of one spin meet at the conduction bottom, to within 5 meV.", "The remaining notes are on the crystal's structure and ground state.", "The magnetic order is undecided, since the lowest states are too close to rank with confidence.", "The gap depends on the order: in r²SCAN+U+rVV10 and on the same k-points, another state, with opposed spins and no net moment, has a gap that is 0.12 eV wider."], "on_the_method": {"known_error": "We have no test on magnets or on bands as narrow as its electrons' and holes', whose masses depend strongly on the functional and the U, and whose real carriers often hop as small polarons."}}, "run_times": {"this_property": ["r²SCAN+U+rVV10 single point with band energies, 6 runs (18 atoms, 96 k-points, spin-polarised): from 11 s (bands at 1 k-point) to 48 s (bands at 320 k-points) on 16 vCPUs (AMD EPYC), summing to 2.9 min.", "BoltzTraP2, band interpolation and Boltzmann transport (18 atoms, 12 bands, 331 irreducible k-points): 6 s on 4 vCPUs (AMD EPYC).", "Together these used 47 vCPU-minutes."]}}